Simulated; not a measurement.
{"formula": "NaLi5Cl6", "space_group": "C2/m", "property": "spin–orbit splittings at the band edges", "method": {"name": "r²SCAN with spin–orbit coupling", "program": "dft", "known_error": "In our tests on 11 semiconductors with no atom heavier than tellurium, r²SCAN's split-off energies were typically 5% under the measured ones (in Carrier and Wei, arXiv:cond-mat/0403409), while its gaps are usually too narrow, and its spin splittings have had only one test against measurement (Sakano et al., arXiv:1205.3005)."}, "notes": ["The bands, and so the gap, were made self-consistent with spin–orbit coupling, with no atom moved.", "The crystal has an inversion, which with time reversal keeps every level twofold, so no band's spins are split.", "The remaining notes are on the crystal's structure and ground state.", "The gap of a halide in r²SCAN is typically 25 to 35% too narrow, by our tests."], "caution": "Some of these results are doubtful; see the notes after them.", "values": {"r²SCAN_gap_without_the_coupling_eV": 6.93, "r²SCAN_gap_with_the_coupling_eV": 6.89, "valence_top_at": "Γ", "conduction_bottom_at": "Γ", "valence_spin_splitting_meV": 0, "valence_spin_splitting_coefficient_α_eV_Å": 0, "conduction_spin_splitting_meV": 0, "conduction_spin_splitting_coefficient_α_eV_Å": 0}, "structure": {"cell": {"a": 6.378, "b": 11.065, "c": 6.368, "beta": 109.44}, "sites": [["Na", "2a", 0, 0, 0], ["Li", "2d", 0, 0.5, 0.5], ["Li", "4g", 0, 0.3322, 0], ["Li", "4h", 0, 0.1683, 0.5], ["Cl", "4i", 0.2588, 0, 0.7383], ["Cl", "8j", 0.241, 0.3267, 0.7458]], "relaxed_in": "r²SCAN", "starting_structure": "a calculated one from the Alexandria database"}, "ground_state": {"method": "r²SCAN", "program": "dft", "energy_above_hull_meV_per_atom": 11, "magnetic_order": "none"}, "notes_on_the_results": {"notes": ["Without the coupling, the valence edge at Γ has three levels within 15 meV. With it, the second pair of levels there lies 8.2 meV lower than the first, and the third 133 meV lower. The closest fit to one threefold level has a split-off energy of 129 meV. That doesn't count as a value, since without the coupling another level lies only 268 meV beyond them, and may be among those pairs.", "Without the coupling, the conduction edge isn't a threefold level that lies clear of the other bands, so it gets no split-off energy."]}, "run_times": {"this_property": ["r²SCAN+SOC single point with band energies (12 atoms, 36 k-points, with a search for the band edges over many further k-points): 5 s on 16 vCPUs (AMD EPYC)."]}}